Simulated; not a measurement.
{"material": "amorphous SiO₂/largely crystalline HfO₂ with an oxide layer of Rb", "family": "dipole layers between amorphous silica and largely crystalline hafnia", "design": {"dopant": "Rb", "codopant": null, "share": 50}, "added_cations_1e14_per_cm2": {"Rb": 7.26}, "method": "Learned potentials made this structure. NEP89 quenched the two films, and PET-MAD relaxed them, and then, with every mass set to 25 u, melted the middle of the stack at 5000 K, held it at 3200 K for 4.5 ps, cooled it to 1400 K in 9 ps and then to 100 K, and relaxed it. r²SCAN at 500 eV (PAW, Γ point, dipole correction) then relaxed it for up to 12 steps, towards 0.12 eV/Å. Atoms tagged 0 stayed where the potentials put them, and those tagged 2 moved as one body. The undoped stacks' and crystalline oxides' values were calculated beforehand in the DFT code, with the same PAW files. A threshold shift is the vacuum step of a blank, which is the same stack with a layer of HfO₂, less this stack's.", "check_against_measurements": "This method missed its check: for six elements, differences between mean shifts were 0.32 V off, where 0.25 was allowed and predicting no change gives 0.44. That supports a large change's direction, and not its size. The other quantities are unchecked. No measured shift was compared for Rb.", "limits": "There is no silicon channel, gate metal or fixed charge, and the layer was put at the interface by hand. The potentials have no explicit long-range electrostatics. PET-MAD's energies favour large dipoles more than r²SCAN's do, so it probably exaggerates differences between layers. The slab's free faces can set its gap. The melt's height is fixed by an assumed volume for each oxide, which the added thickness mostly repeats.", "note": "This is one small glass. Its step scatters from glass to glass by 0.6 to 1.2 V, depending on the layer, so only the mean of many is a prediction. A state's shares are as the DFT code divides it among the atoms, and another division would give other shares.", "zero_of_the_shifts": "The blank only adds HfO₂ to HfO₂, which should shift nothing, yet its vacuum step lies 0.26 ± 0.05 V from that of the stack with no layer, for an unknown cause. So the zero of these shifts is unsure by about that much, and those from the blank were mostly more negative than the measured ones.", "threshold_shift_of_all_cells_V": {"mean": -2.166, "standard_error": 0.126, "cells": 112, "mean_from_the_stack_with_no_layer": -1.906}, "r2SCAN": {"vacuum_step_hafnia_less_silica_eV": 1.501, "slab_gap_eV": 2.272, "highest_filled_state_shares": {"Si": 0.0, "O": 0.92, "Hf": 0.05, "Rb": 0.02}, "lowest_empty_state_shares": {"Si": 0.29, "O": 0.66, "Hf": 0.0, "Rb": 0.04}, "threshold_shift_V": -3.296, "largest_force_left_eV_per_angstrom": 0.575, "dopants": {"Rb": {"effective_coordination_number": 4.75, "oxygen_bond_angstrom": 2.857, "share_of_its_oxygens_on_Si": 0.64, "share_of_its_oxygens_on_Hf": 0.36}}, "Si_O_Si_bridges": 46, "oxygens_on_one_Si": 4, "O_O_bonds": 0}, "structure_from_the_learned_potentials": {"cell_angstrom": [10.5, 10.5, 29.0], "elements": "Si O O Si O O Si O O O O O O O O O O O Si Si O Si O O O O Si Si O O Si O O Si Si O Si O Si Si O O O O Si Si O O O O O O O Si Si O O O Si Si Si O O Si O O O Si O O O Si O O O O Hf O O O O Hf O O O O Hf O O O O O O Hf O Hf O O Hf O O O O Hf Hf Hf Hf Hf O Hf Hf Hf Hf O Hf Hf Hf O Hf O O O O Hf O Hf O O O O O O O O O O Hf O O Hf O Hf O O O Rb Rb O Rb Rb Rb Rb Rb O Rb O", "tags": "001001101000110110010000100110111011001001111000011011011100100101110101111211211112112222121222212212221121211121221122111221112212122211222112111111111111", "positions_angstrom": [[9.808, 4.388, 5.865], [6.827, 3.411, 7.658], [9.318, 6.502, 12.018], [0.954, 9.727, 6.312], [6.502, 7.398, 5.316], [4.913, 7.244, 9.759], [2.876, 4.366, 8.912], [2.878, 5.903, 8.221], [8.62, 7.611, 9.664], [0.759, 0.532, 5.326], [5.803, 4.938, 5.868], [9.678, 7.114, 7.32], [4.488, 5.877, 11.844], [3.804, 1.495, 11.535], [9.866, 4.404, 7.479], [2.778, 8.29, 8.947], [9.802, 1.172, 11.823], [4.779, 7.23, 7.153], [6.358, 0.833, 6.3], [0.066, 0.541, 10.524], [8.28, 4.0, 5.47], [10.03, 7.358, 5.757], [0.396, 3.266, 5.372], [7.738, 0.859, 7.199], [6.149, 4.71, 10.033], [0.888, 8.255, 5.631], [6.811, 3.658, 6.062], [9.759, 6.693, 10.489], [1.306, 1.524, 10.25], [4.859, 0.7, 7.016], [10.345, 4.033, 8.948], [2.992, 8.083, 11.493], [5.399, 3.467, 12.268], [3.263, 0.778, 7.45], [5.827, 3.486, 8.992], [2.948, 3.634, 10.416], [3.914, 7.117, 8.496], [10.159, 9.804, 7.334], [5.427, 1.962, 11.612], [6.037, 6.415, 6.511], [4.265, 3.652, 8.477], [8.69, 3.776, 12.248], [5.9, 2.174, 9.99], [1.414, 3.847, 8.547], [4.544, 7.459, 11.384], [0.844, 1.93, 6.177], [7.196, 6.24, 7.67], [6.655, 10.052, 5.319], [10.175, 5.834, 5.19], [0.778, 3.348, 12.367], [9.819, 5.329, 9.721], [2.39, 1.992, 6.74], [0.779, 7.199, 10.363], [2.832, 1.977, 10.321], [7.415, 8.677, 5.713], [0.921, 9.643, 10.677], [9.772, 2.934, 9.988], [3.391, 1.099, 9.027], [9.21, 0.554, 7.846], [8.287, 7.394, 8.088], [9.956, 2.898, 11.69], [6.299, 2.237, 5.455], [8.869, 8.301, 5.069], [1.88, 8.36, 10.322], [10.222, 1.77, 7.377], [6.952, 5.606, 12.486], [6.21, 0.897, 12.434], [5.796, 4.906, 11.631], [7.6, 8.695, 7.356], [9.308, 0.329, 9.451], [2.43, 9.941, 6.98], [8.525, 5.287, 12.9], [7.936, 2.969, 18.228], [7.763, 8.211, 18.187], [6.239, 5.481, 20.28], [6.24, 9.02, 23.92], [6.277, 4.152, 18.781], [2.714, 9.422, 16.251], [2.742, 9.023, 23.922], [2.647, 2.663, 19.543], [4.693, 8.226, 18.174], [9.507, 9.502, 18.15], [0.454, 2.591, 18.052], [4.487, 6.617, 21.917], [9.684, 2.746, 20.206], [7.805, 0.258, 18.212], [4.485, 2.619, 23.494], [9.738, 6.581, 23.878], [0.988, 9.342, 22.108], [2.738, 3.768, 23.931], [7.972, 5.445, 18.29], [6.236, 1.326, 23.864], [2.692, 3.771, 16.276], [2.739, 10.457, 22.388], [0.981, 1.371, 21.909], [6.24, 10.458, 22.392], [4.484, 1.367, 21.908], [2.508, 7.85, 19.291], [9.74, 10.461, 22.394], [9.74, 9.025, 23.926], [9.707, 5.447, 20.281], [4.49, 9.34, 22.102], [7.989, 1.37, 21.912], [4.49, 7.873, 23.498], [0.933, 1.408, 19.685], [7.986, 1.56, 19.82], [0.986, 2.619, 23.498], [2.907, 4.126, 18.077], [6.233, 3.768, 23.921], [1.036, 6.582, 19.805], [8.036, 6.854, 19.732], [9.709, 4.019, 18.696], [7.991, 7.874, 23.499], [4.597, 5.457, 18.237], [6.237, 5.208, 22.397], [2.737, 5.209, 22.404], [4.436, 6.83, 19.714], [0.962, 5.258, 18.281], [0.989, 7.875, 23.503], [9.737, 1.329, 23.869], [6.234, 7.944, 20.181], [2.802, 0.231, 20.212], [0.984, 10.357, 18.332], [9.739, 5.211, 22.405], [7.992, 6.619, 21.916], [2.954, 9.518, 18.106], [9.64, 0.203, 20.184], [6.242, 0.222, 20.311], [7.989, 4.093, 22.111], [7.993, 9.342, 22.106], [2.808, 5.498, 20.278], [2.739, 6.58, 23.875], [9.958, 7.823, 19.332], [2.734, 1.326, 23.859], [0.988, 4.095, 22.116], [6.242, 6.578, 23.869], [6.223, 9.4, 18.788], [9.695, 9.278, 16.301], [4.484, 4.09, 22.106], [7.987, 2.622, 23.498], [9.736, 3.77, 23.931], [4.424, 1.615, 19.752], [6.237, 2.727, 20.182], [0.985, 6.622, 21.921], [5.552, 8.384, 12.126], [2.84, 4.236, 13.58], [0.488, 6.922, 15.685], [4.762, 2.956, 18.132], [3.836, 9.921, 13.672], [6.276, 9.891, 9.795], [8.05, 9.418, 12.916], [6.362, 1.705, 16.047], [6.937, 6.751, 15.922], [4.642, 0.272, 18.221], [0.956, 1.17, 15.742], [8.81, 5.53, 14.418]]}, "structure_after_r2SCAN": {"cell_angstrom": [10.5, 10.5, 29.0], "elements": "Si O O Si O O Si O O O O O O O O O O O Si Si O Si O O O O Si Si O O Si O O Si Si O Si O Si Si O O O O Si Si O O O O O O O Si Si O O O Si Si Si O O Si O O O Si O O O Si O O O O Hf O O O O Hf O O O O Hf O O O O O O Hf O Hf O O Hf O O O O Hf Hf Hf Hf Hf O Hf Hf Hf Hf O Hf Hf Hf O Hf O O O O Hf O Hf O O O O O O O O O O Hf O O Hf O Hf O O O Rb Rb O Rb Rb Rb Rb Rb O Rb O", "tags": "001001101000110110010000100110111011001001111000011011011100100101110101111211211112112222121222212212221121211121221122111221112212122211222112111111111111", "positions_angstrom": [[9.808, 4.388, 5.865], [6.827, 3.411, 7.658], [9.303, 6.353, 12.044], [0.954, 9.727, 6.312], [6.502, 7.398, 5.316], [4.929, 7.325, 9.731], [2.874, 4.361, 8.892], [2.878, 5.903, 8.221], [8.632, 7.548, 9.672], [0.759, 0.532, 5.326], [5.803, 4.938, 5.868], [9.678, 7.114, 7.32], [4.469, 5.911, 11.756], [3.792, 1.476, 11.487], [9.866, 4.404, 7.479], [2.725, 8.252, 8.94], [9.79, 1.195, 11.76], [4.779, 7.23, 7.153], [6.358, 0.833, 6.3], [0.077, 0.542, 10.493], [8.28, 4.0, 5.47], [10.03, 7.358, 5.757], [0.396, 3.266, 5.372], [7.738, 0.859, 7.199], [6.138, 4.724, 9.987], [0.888, 8.255, 5.631], [6.811, 3.658, 6.062], [9.763, 6.653, 10.538], [1.275, 1.562, 10.185], [4.859, 0.7, 7.016], [10.368, 4.015, 8.926], [3.034, 8.126, 11.482], [5.348, 3.471, 12.188], [3.263, 0.778, 7.45], [5.825, 3.487, 8.977], [2.924, 3.647, 10.395], [3.914, 7.117, 8.496], [10.159, 9.804, 7.334], [5.394, 1.969, 11.543], [6.037, 6.415, 6.511], [4.265, 3.652, 8.477], [8.549, 3.661, 12.191], [5.885, 2.164, 9.932], [1.427, 3.808, 8.494], [4.577, 7.506, 11.369], [0.844, 1.93, 6.177], [7.196, 6.24, 7.67], [6.655, 10.052, 5.319], [10.175, 5.834, 5.19], [0.666, 3.448, 12.145], [9.977, 5.335, 9.718], [2.39, 1.992, 6.74], [0.761, 7.244, 10.549], [2.809, 1.99, 10.306], [7.415, 8.677, 5.713], [0.948, 9.675, 10.644], [9.655, 2.924, 9.874], [3.368, 1.102, 9.016], [9.21, 0.554, 7.846], [8.287, 7.394, 8.088], [9.847, 2.893, 11.561], [6.299, 2.237, 5.455], [8.869, 8.301, 5.069], [1.888, 8.371, 10.348], [10.222, 1.77, 7.377], [6.908, 5.587, 12.43], [6.248, 0.94, 12.329], [5.746, 4.909, 11.578], [7.6, 8.695, 7.356], [9.311, 0.303, 9.44], [2.43, 9.941, 6.98], [8.437, 5.164, 12.894], [7.13, 3.574, 17.31], [6.942, 8.802, 17.282], [5.422, 6.102, 19.333], [5.413, 9.627, 22.978], [5.448, 4.742, 17.844], [1.828, 9.87, 15.426], [1.915, 9.63, 22.98], [1.827, 3.26, 18.658], [3.868, 8.831, 17.242], [8.711, 10.075, 17.238], [-0.332, 3.207, 17.123], [3.659, 7.224, 20.976], [8.875, 3.35, 19.247], [7.027, 0.845, 17.263], [3.658, 3.227, 22.552], [8.911, 7.188, 22.937], [0.161, 9.949, 21.167], [1.911, 4.375, 22.99], [7.144, 6.052, 17.358], [5.409, 1.934, 22.923], [1.833, 4.617, 15.44], [1.912, 11.064, 21.447], [0.154, 1.979, 20.967], [5.413, 11.065, 21.45], [3.657, 1.974, 20.967], [1.684, 8.456, 18.407], [8.913, 11.068, 21.453], [8.913, 9.632, 22.985], [8.874, 6.052, 19.337], [3.662, 9.947, 21.161], [7.162, 1.978, 20.971], [3.663, 8.481, 22.557], [0.105, 2.032, 18.753], [7.175, 2.167, 18.887], [0.159, 3.226, 22.557], [2.116, 4.788, 17.271], [5.406, 4.375, 22.98], [0.2, 7.184, 18.906], [7.194, 7.442, 18.814], [8.906, 4.635, 17.727], [7.164, 8.481, 22.558], [3.797, 6.087, 17.316], [5.41, 5.815, 21.456], [1.91, 5.816, 21.463], [3.633, 7.444, 18.794], [0.136, 5.884, 17.392], [0.162, 8.483, 22.562], [8.909, 1.936, 22.928], [5.402, 8.576, 19.256], [1.974, 0.82, 19.25], [0.14, 10.975, 17.388], [8.911, 5.818, 21.464], [7.165, 7.227, 20.975], [2.115, 10.116, 17.276], [8.813, 0.797, 19.24], [5.418, 0.838, 19.353], [7.162, 4.701, 21.17], [7.166, 9.95, 21.165], [1.994, 6.09, 19.315], [1.912, 7.188, 22.933], [9.146, 8.43, 18.408], [1.907, 1.933, 22.918], [0.161, 4.702, 21.175], [5.415, 7.185, 22.928], [5.399, 10.009, 17.87], [8.868, 9.647, 15.396], [3.657, 4.698, 21.165], [7.16, 3.229, 22.557], [8.909, 4.378, 22.989], [3.616, 2.212, 18.805], [5.424, 3.338, 19.246], [0.157, 7.229, 20.979], [5.608, 8.375, 12.133], [2.058, 5.352, 13.03], [0.138, 7.462, 15.152], [3.92, 3.567, 17.219], [3.95, 10.052, 13.866], [6.38, 9.875, 9.892], [8.168, 9.62, 12.953], [6.756, 2.415, 14.926], [6.641, 7.324, 15.031], [3.803, 0.868, 17.264], [0.634, 2.099, 14.865], [8.63, 5.286, 14.433]]}, "run_times": ["melt and quench of 2 cells with the learned potential PET-MAD, 64 runs (156 atoms): 2,021 to 5,232 s each on 4 vCPUs (AMD EPYC, Intel Xeon).", "r²SCAN relaxation, 121 runs (156 atoms): 140 to 1,164 s each on 16 vCPUs (AMD EPYC, Intel Xeon).", "HSE06 single point, 4 runs (156 atoms): 389 to 1,005 s each on 16 vCPUs (AMD EPYC, Intel Xeon)."]}